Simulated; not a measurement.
{"formula": "K4ThSe4", "space_group": "C2/m", "property": "effective masses", "method": {"name": "r²SCAN+rVV10 without spin–orbit coupling or phonons, as the bare bands' conductivity masses, averaged over each edge's carriers at 300 K", "program": "Our DFT code and BoltzTraP2 26.3.1", "known_error": "We have no test on the bands of thorium, whose masses depend strongly on the functional."}, "notes": ["A carrier's mass is the harmonic mean over directions.", "The distance to the next band is the least at one k-point, among the states within 0.1 eV of the edge.", "Values are capped at 50 mₑ. A heavier mass is only rough, and the interpolation's noise can make it far too light.", "In reality an actinide's 5f bands are much changed by spin–orbit coupling and by correlation, which are left out, so the figures for any edge that is made of them are only a rough guide.", "Coordinates of k are in the reciprocal axes of the conventional cell.", "The remaining notes are on the crystal's structure and ground state.", "The gap in r²SCAN+rVV10 is typically 20 to 30% too narrow, by our tests."], "values": {"electron_mass_mₑ": 0.65, "electron_masses_by_direction_mₑ": {"at 14° from the normal to the ab plane": 0.61, "along b": 0.67, "at 14° from a": 0.68}, "electron_density_of_states_mass_mₑ": 0.6, "effective_density_of_conduction_states_at_300_K_per_cm3": 1.2e+19, "conduction_bottom_at": "Γ", "distance_to_the_next_conduction_band_eV": 0.61, "hole_mass_mₑ": 2.1, "hole_masses_by_direction_mₑ": {"along b": 0.71, "at 3° from a": 24, "at 3° from the normal to the ab plane": "over 50"}, "hole_density_of_states_mass_mₑ": 4.6, "effective_density_of_valence_states_at_300_K_per_cm3": 2.5e+20, "valence_top_at": "zone-boundary point k = (0, 0, 0.5)", "distance_to_the_next_valence_band_eV": 0.05}, "structure": {"cell": {"a": 15.48, "b": 4.494, "c": 10.925, "beta": 120.47}, "sites": [["K", "4i", 0.2055, 0, 0.8293], ["K", "4i", 0.3706, 0, 0.5934], ["Th", "2a", 0, 0, 0], ["Se", "4i", 0.1909, 0, 0.2624], ["Se", "4i", 0.4286, 0, 0.1072]], "relaxed_in": "r²SCAN+rVV10", "starting_structure": "a calculated one from the Alexandria database"}, "ground_state": {"method": "r²SCAN+rVV10", "program": "our DFT code", "energy_above_hull_meV_per_atom": 67, "magnetic_order": "none"}, "repeats": [{"of": "a calculation of effective masses", "report": ["Carrier masses, on the structure that our DFT code relaxed, by BoltzTraP2 on VASP's bands in r²SCAN+rVV10 without spin–orbit coupling, whose gap is 2.00 eV. They are averaged over the carriers in all of a band edge's valleys at 300 K, with one relaxation time. Below, k is in the reciprocal axes of the conventional cell.", "Electrons, whose edge lies at Γ: 0.61 mₑ at 14° from the normal to the ab plane, 0.67 along b and 0.68 at 14° from a, with a harmonic mean of 0.65. Their density-of-states mass, with all bands and valleys, is 0.60 mₑ. At the edge's own wavevector, the next band lies 0.77 eV higher. Among the states within 0.1 eV of the edge, that vertical distance falls to about 0.62 eV.", "Holes, whose edge lies at the zone-boundary point k = (0, 0, 0.5): 0.71 mₑ along b, 23.8 at 2° from a and 140 at 2° from the normal to the ab plane, with a harmonic mean of 2.06. Their band comes within 0.02 eV of that edge at Γ, where the gap counts as direct. Their density-of-states mass, with all bands and valleys, is 4.66 mₑ. At the edge's own wavevector, the next band lies 0.15 eV lower. Among the states within 0.1 eV of the edge, that vertical distance falls to about 0.05 eV.", "A mass over 50 mₑ is only rough, and the interpolation's noise can make it far too light.", "Each run chooses its own uniform k-mesh, which here has 189 points, so part of any difference from another run may be the mesh's.", "In reality an actinide's 5f bands are much changed by spin–orbit coupling and by correlation, which are left out, so the figures for any edge that is made of them are only a rough guide."], "run_times": {"this_calculation": ["BoltzTraP2, band interpolation and Boltzmann transport (9 atoms, 5 bands, 459 irreducible k-points): 5 s on 4 vCPUs (AMD EPYC)."]}}], "notes_on_the_results": {"notes": ["The valence band comes within 0.02 eV of its top at Γ too.", "Holes, whose edge lies at the zone-boundary point k = (0, 0, 0.5): 0.71 mₑ along b, 23.7 at 3° from a and 120 at 3° from the normal to the ab plane, with a harmonic mean of 2.07. Their band comes within 0.02 eV of that edge at Γ, where the gap counts as direct. Their density-of-states mass, with all bands and valleys, is 4.63 mₑ. At the edge's own wavevector, the next band lies 0.15 eV lower. Among the states within 0.1 eV of the edge, that vertical distance falls to about 0.05 eV."]}, "run_times": {"this_property": ["Our DFT code, r²SCAN+rVV10 single point with band energies, 5 runs (9 atoms, 30 k-points): from 8 s (bands at 55 k-points) to 26 s (bands at 320 k-points) on 16 vCPUs (Intel Xeon), summing to 86 s.", "BoltzTraP2, band interpolation and Boltzmann transport (9 atoms, 5 bands, 459 irreducible k-points): 4 s on 4 vCPUs (AMD EPYC).", "Together these used 23 vCPU-minutes."]}}